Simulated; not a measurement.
{"formula": "C15H15ClCuN3", "space_group": "Cmc2_1", "property": "electric field gradients and quadrupole couplings", "method": {"name": "r²SCAN+rVV10", "program": "dft", "known_error": "In our tests on 74 crystals, 83 quadrupole couplings of various elements lay typically 10% from the measured ones, and within 25% four times in five, though small ones can be far off."}, "notes": ["The gradients are for atoms at rest. Vzz is the tensor's principal value of largest size. A coupling is the size of eQVzz/h, for the isotope's tabulated quadrupole moment Q (Stone, IAEA, INDC(NDS)-0833, 2021). A site's number counts its element's sites in the structure's order.", "Our tests had no ²H, and no ¹⁴N in a molecule. Where water or a CH₃, NH₃ or NH₄ group turns, a measured coupling is an average, and can be far smaller.", "The remaining notes are on the crystal's structure and ground state.", "r²SCAN binds monovalent Cu in halides too weakly against divalent Cu and the metal, by 0.3 to 0.5 eV for each Cu atom in our tests against measurement. So it makes the real CuCl, CuBr and CuI unstable, and halides with less Cu too stable.", "r²SCAN+rVV10 puts Cu's and Ag's filled d levels too high, so such a compound's gap is typically 0.6 to 1.1 eV too narrow, and can close."], "caution": "Some of these results are doubtful; see the notes after them.", "values": {"sites": {"N1": {"Vzz_1e21_V_per_m2": -6.85, "asymmetry": 0.24, "isotope": "14N", "quadrupole_coupling_size_MHz": 3.38, "highest_NQR_line_MHz": 2.74}, "N2": {"Vzz_1e21_V_per_m2": -6.77, "asymmetry": 0.22, "isotope": "14N", "quadrupole_coupling_size_MHz": 3.35, "highest_NQR_line_MHz": 2.7}, "H1": {"Vzz_1e21_V_per_m2": 2.69, "asymmetry": 0.08, "isotope": "2H", "quadrupole_coupling_size_MHz": 0.186, "highest_NQR_line_MHz": 0.143}, "H2": {"Vzz_1e21_V_per_m2": 2.9, "asymmetry": 0.05, "isotope": "2H", "quadrupole_coupling_size_MHz": 0.2, "highest_NQR_line_MHz": 0.153}, "H3": {"Vzz_1e21_V_per_m2": 2.81, "asymmetry": 0.07, "isotope": "2H", "quadrupole_coupling_size_MHz": 0.194, "highest_NQR_line_MHz": 0.149}, "H4": {"Vzz_1e21_V_per_m2": 2.83, "asymmetry": 0.04, "isotope": "2H", "quadrupole_coupling_size_MHz": 0.196, "highest_NQR_line_MHz": 0.149}, "H5": {"Vzz_1e21_V_per_m2": 2.92, "asymmetry": 0.03, "isotope": "2H", "quadrupole_coupling_size_MHz": 0.202, "highest_NQR_line_MHz": 0.153}, "H6": {"Vzz_1e21_V_per_m2": 2.64, "asymmetry": 0.08, "isotope": "2H", "quadrupole_coupling_size_MHz": 0.182, "highest_NQR_line_MHz": 0.14}, "H7": {"Vzz_1e21_V_per_m2": 2.76, "asymmetry": 0.06, "isotope": "2H", "quadrupole_coupling_size_MHz": 0.191, "highest_NQR_line_MHz": 0.146}, "H8": {"Vzz_1e21_V_per_m2": 2.77, "asymmetry": 0.02, "isotope": "2H", "quadrupole_coupling_size_MHz": 0.191, "highest_NQR_line_MHz": 0.144}, "H9": {"Vzz_1e21_V_per_m2": 2.87, "asymmetry": 0.04, "isotope": "2H", "quadrupole_coupling_size_MHz": 0.198, "highest_NQR_line_MHz": 0.151}, "H10": {"Vzz_1e21_V_per_m2": 2.89, "asymmetry": 0.05, "isotope": "2H", "quadrupole_coupling_size_MHz": 0.199, "highest_NQR_line_MHz": 0.152}, "Cu": {"Vzz_1e21_V_per_m2": 1.78, "asymmetry": 0.3, "Vzz_axis": "at 72° to its shortest bond (to N)", "isotope": "63Cu", "quadrupole_coupling_size_MHz": 9.46, "highest_NQR_line_MHz": 4.8}, "C1": {"Vzz_1e21_V_per_m2": 2.84, "asymmetry": 0.88}, "C2": {"Vzz_1e21_V_per_m2": 3.07, "asymmetry": 0.07}, "C3": {"Vzz_1e21_V_per_m2": 2.86, "asymmetry": 0.89}, "C4": {"Vzz_1e21_V_per_m2": 3.74, "asymmetry": 0.07}, "C5": {"Vzz_1e21_V_per_m2": 3.11, "asymmetry": 0.04}, "C6": {"Vzz_1e21_V_per_m2": 2.92, "asymmetry": 0.92}, "C7": {"Vzz_1e21_V_per_m2": 2.94, "asymmetry": 0.88}, "C8": {"Vzz_1e21_V_per_m2": 4.01, "asymmetry": 0.07}, "C9": {"Vzz_1e21_V_per_m2": 2.99, "asymmetry": 0.16}, "C10": {"Vzz_1e21_V_per_m2": 3.02, "asymmetry": 0.12}, "Cl": {"Vzz_1e21_V_per_m2": 4.97, "asymmetry": 0.16, "isotope": "35Cl", "quadrupole_coupling_size_MHz": 9.81, "highest_NQR_line_MHz": 4.93}}}, "structure": {"cell": {"a": 13.936, "b": 9.708, "c": 11.438}, "sites": [["N", "4a", 0, 0.2167, 0], ["N", "8b", 0.1207, 0.0283, 0.3598], ["H", "4a", 0, 0.0692, 0.1312], ["H", "4a", 0, 0.2376, 0.2932], ["H", "4a", 0, 0.377, 0.8833], ["H", "4a", 0, 0.4384, 0.5374], ["H", "4a", 0, 0.4915, 0.2451], ["H", "8b", 0.0937, 0.1292, 0.5164], ["H", "8b", 0.1597, 0.0594, 0.7031], ["H", "8b", 0.1466, 0.2548, 0.839], ["H", "8b", 0.1883, 0.4241, 0.684], ["H", "8b", 0.2418, 0.2701, 0.5107], ["Cu", "4a", 0, 0.0777, 0.8726], ["C", "4a", 0, 0.1791, 0.1133], ["C", "4a", 0, 0.2741, 0.2039], ["C", "4a", 0, 0.3523, 0.9757], ["C", "4a", 0, 0.4136, 0.1775], ["C", "4a", 0, 0.4534, 0.0608], ["C", "8b", 0.144, 0.1192, 0.4442], ["C", "8b", 0.1811, 0.0151, 0.2688], ["C", "8b", 0.2116, 0.3154, 0.8458], ["C", "8b", 0.2266, 0.1985, 0.4403], ["C", "8b", 0.235, 0.4093, 0.7587], ["Cl", "4a", 0, 0.2139, 0.6948]], "relaxed_in": "r²SCAN+rVV10", "starting_structure": "a measured one from the Crystallography Open Database"}, "ground_state": {"method": "r²SCAN+rVV10", "program": "dft", "energy_above_hull_meV_per_atom": 208, "magnetic_order": "none"}, "notes_on_the_results": {"notes": ["By Löwdin's projections, Cu's d orbitals hold 9.71 electrons, and dxy + dx²−y² − (dxz + dyz)/2 − dz² is −0.16, with z along the axis of Vzz. These counts move charge from anions to cations, so they compare only between sites with like neighbours, and to about 0.03 electron. A positive imbalance makes Vzz more positive, but uneven p orbitals, which aren't counted, often outweigh it.", "Where the asymmetry is near 1, Vzz's sign and axis say little.", "The remaining notes are on the crystal's structure and ground state.", "Its volume ends 6% smaller than in the measured structure from which it began. The calculation leaves out thermal and zero-point expansion."]}, "run_times": {"this_property": ["r²SCAN+rVV10 single point with electric field gradients (70 atoms, 48 k-points): 21 s on 16 vCPUs (AMD EPYC).", "r²SCAN+rVV10 single point (70 atoms, 48 k-points): 29 s on 16 vCPUs (AMD EPYC).", "Together these used 13 vCPU-minutes."]}}